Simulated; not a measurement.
{"formula": "MgCoRuSn", "space_group": "F-43m", "property": "magnetocrystalline anisotropy and orbital moments", "method": {"name": "r²SCAN with spin–orbit coupling, in the projected form, by second variation, summed by tetrahedra", "program": "dft", "known_error": "On 20 ferromagnetic metals in our tests, given their measured structures and orders, it had the measured easy direction for 16 and the anisotropy constant within a factor of two for 10, but another order can reverse its sign. r²SCAN has no unique form for spins that can tilt. On 60 random magnets with small cells, in the DFT code but with smearing, older PAW data and coarser k-meshes, the spin–orbit part in its multicollinear form, which we trust less, differed from the projected form's by a median of 21%, and had the other sign for 6. In the projected form, second variation came within 10% of self-consistent runs for 56 of the 58 of those that had both."}, "notes": ["In the calculated order, spins are opposed in half of the Co–Co pairs at 4.40 Å and in all at 6.22 Å. The real crystal's pattern can be another.", "The anisotropy is for 0 K, and includes the dipolar energy. We haven't tested the orbital moments against measurements.", "The remaining notes are on the crystal's structure and ground state.", "r²SCAN puts the magnetic metals Cr, Fe and Co too low in energy beside many of their compounds, so one that has been made can seem unstable, most of all where that element is among its competing phases.", "r²SCAN can give a metal moments that are too large, or that the real one lacks, and can choose the wrong order."], "values": {"anisotropy_constant_MJ_per_m3": 0.31, "anisotropy_energy_meV_per_magnetic_atom": 0.12, "easy_axis": "[1 −1 1]", "direction_is_clear_of_the_k_point_error": true, "orbital_moments_μB": {"spins along [1 −1 1]": {"Co": 0.049, "Ru": 0.012}, "spins along [110]": {"Co": 0.049, "Ru": -0.001}}}, "structure": {"cell": {"a": 6.22}, "sites": [["Mg", "4a", 0, 0, 0], ["Co", "4c", 0.25, 0.25, 0.25], ["Ru", "4d", 0.75, 0.75, 0.75], ["Sn", "4b", 0.5, 0.5, 0.5]], "relaxed_in": "r²SCAN", "starting_structure": "a calculated one from the Open Quantum Materials Database"}, "ground_state": {"method": "r²SCAN", "program": "dft", "energy_above_hull_meV_per_atom": 94, "magnetic_order": "antiferromagnetic"}, "notes_on_the_results": {"notes": ["Spin–orbit coupling is added to the collinear state by second variation. In r²SCAN the spin moments within atomic spheres are Co ±1.30 μB.", "The easy axis is [1 −1 1]. Spins at right angles to it, along [110], cost 0.116 meV per magnetic atom more, so K = 0.310 MJ/m³, to within about 0.038 from the k-points and how they are summed. The order has less symmetry than the crystal, and this is for the domain whose spins are reversed by the shortest step along [101] and kept by that along [011].", "In meV per magnetic atom, the energy along [110] less that along [1 −1 1] is made of +0.114 from spin–orbit coupling in second variation with smearing, +0.007 from removing the smearing and −0.004 from the dipolar fields between the atoms (without a sample's shape). Half the change in each element's spin–orbit energy is Mg +0.000, Co +0.021, Ru +0.089, Sn +0.003. That splits what two elements cause together equally between them, and would add up to the first part if second order were exact.", "Orbital moments are means over a site's atoms, projected on orthogonalised (Löwdin) atomic orbitals, in second variation, and positive where parallel to the atom's spin.", "The dipolar part is summed over the spin density of the run without spin–orbit coupling. It leaves out each atom's field on itself, taking an atom to be all the points that lie nearest to it.", "In its projected form, r²SCAN sees the spin density only along the direction that is being tested, so a tilt of the spins away from that direction has no exchange field.", "The finest k-mesh has 10,584 points. The directions' energies are summed on it by tetrahedra, which have no smearing but converge more slowly with the k-mesh. The density, the spin and orbital moments and the elements' shares have a Gaussian smearing of 0.1 eV. The PAW data and the cutoff, of 561 eV, are the defaults of the DFT code."]}, "run_times": {"this_property": ["r²SCAN single point (8 atoms, 392 k-points, spin-polarised): 20 s on 4 vCPUs (Intel Xeon).", "NumPy and SciPy, dipolar sum over the spin density: 3 s on 4 vCPUs (Intel Xeon).", "r²SCAN single point with force-theorem magnetic anisotropy, continued from the converged state, 3 runs (8 atoms, 392 k-points, spin-polarised): from 67 s to 7.9 min (10,584-point k-mesh for the non-self-consistent bands) on 4 vCPUs (Intel Xeon), summing to 13 min.", "Together these used 54 vCPU-minutes."]}}